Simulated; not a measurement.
{"formula": "SrClF", "space_group": "P4/nmm", "property": "point defect", "of": {"defect": "Cl vacancy"}, "method": {"name": "r²SCAN supercell at one k-point, searched from several starting structures in PBEsol, corrected for its size, and set against HSE06's band edges", "program": "VASP 6.6.1, with our DFT code for the band edges and the permittivity, and pydefect 0.10.1 for the correction", "known_error": "Seven anion vacancies' levels were 0.6 eV from measured ones on average; formation energies were 0.5 eV off for Schottky and Frenkel pairs, nearly all in halides, and a like calculation of neutral oxygen vacancies was 0.8 eV off."}, "notes": ["Charges from +1 to −1 were calculated, in a supercell of 48 atoms whose images lie 10.8 Å apart. There, at one mean-value k-point, away from Γ, VASP relaxed six defect structures with PBEsol, and then, with r²SCAN, the best at each charge that the defect held. A relaxation stops, often at its first step in the second functional, once it is predicted to gain under 4 meV more in the first or 8 meV in the second, and that gain is counted. One that runs out of steps may have up to 50 meV left. The size correction (after Kumagai and Oba) uses a static permittivity of 8.1.", "The remaining notes are on the crystal's structure and ground state.", "The gap of a halide in r²SCAN is typically 25 to 35% too narrow, by our tests."], "caution": "Some of these results are doubtful; see the notes after them.", "structure": {"origin_choice": 2, "cell": {"a": 4.124, "c": 6.98}, "sites": [["Sr", "2c", 0.25, 0.25, 0.2002], ["Cl", "2c", 0.25, 0.25, 0.6453], ["F", "2a", 0.75, 0.25, 0]], "relaxed_in": "r²SCAN", "starting_structure": "a measured one from the Crystallography Open Database"}, "values": {"host_band_gap_eV": 7.37, "stable_charges": [1, 0, -1], "transition_levels": [{"charges": "+1/0", "above_valence_band_eV": 5.53, "below_conduction_band_eV": 1.84}, {"charges": "0/-1", "above_valence_band_eV": 6.6, "below_conduction_band_eV": 0.76}], "formation_energy_with_fermi_level_at_valence_band_top_eV": {"+1": -5.03, "0": 0.5, "-1": 7.1}, "formation_energy_with_fermi_level_in_mid_gap_eV": -1.34, "growth_for_these_energies": {"favours_the_defect": "most", "chemical_potentials_from_elements_at_0_K_eV": {"Cl": -4.47}, "in_equilibrium_with": ["elemental Sr", "solid SrF₂ from the Materials Project"]}, "opposite_growth": {"chemical_potentials_from_elements_at_0_K_eV": {"Cl": -1.2}, "in_equilibrium_with": ["Cl₂ gas at 1000 K and 1 bar"], "adds_to_formation_energy_eV": 3.27}, "unpaired_electrons": {"+1": 0, "0": 1, "-1": 0}, "capture_of_a_carrier": {"charge_before": 0, "captures": "hole", "zero_phonon_line_eV": 5.53, "relaxation_energy_eV": 1.11, "mean_phonon_energy_meV": 26, "huang_rhys_factor": 43.2, "classical_barrier_to_nonradiative_capture_eV": 4.43, "emission_peak_if_radiative_eV": 4.42, "emission_width_at_300_K_eV": 0.59}}, "ground_state": {"method": "r²SCAN", "program": "our DFT code", "energy_above_hull_meV_per_atom": 0, "magnetic_order": "none"}, "notes_on_the_results": {"notes": ["Aligned by the mean electrostatic potential, HSE06's valence-band top lies 0.60 eV below r²SCAN's, and its conduction-band bottom 0.26 eV above r²SCAN's, whose gap is 6.51 eV with the supercell's settings. Unless it is said below, a deep level stays put while those edges move, so its depth changes by that edge's shift.", "At a charge of +1, its 5 nearest Sr (at first 3.11 Å away) move about 0.15 Å outwards, its 4 nearest F (at first 3.22 Å away) move about 0.15 Å inwards, and its 4 nearest Cl (at first 3.55 Å away) move about 0.2 Å inwards. At a charge of 0, with one unpaired electron and 69% of the atoms' spin on five Sr and two Cl, its 5 nearest Sr (at first 3.11 Å away) move by under 0.05 Å on average, its 4 nearest F (at first 3.22 Å away) move by under 0.05 Å on average, and its 4 nearest Cl (at first 3.55 Å away) move about 0.05 Å inwards. At a charge of −1, its 5 nearest Sr (at first 3.11 Å away) move about 0.15 Å inwards, its 4 nearest F (at first 3.22 Å away) move about 0.05 Å outwards, and its 4 nearest Cl (at first 3.55 Å away) move about 0.05 Å outwards.", "At a charge of 0 the defect can capture a hole from the valence-band top, which frees 5.53 eV. The atoms then move, by 3.8 amu^½ Å in mass-weighted distance, and give 1.11 eV to phonons, so the emission peaks at 4.42 eV. Of that relaxation, 0.54 eV is the correction for the cell's size, mostly for the ions' polarisation beyond it. The motion and its forces are only those within the cell. By the forces that set off that motion, the phonons' mean energy is 26 meV, and so the Huang–Rhys factor is 43. That makes the band 0.40 eV wide at half its height in the cold, and 0.59 eV at 300 K. The two states' parabolas cross 4.4 eV up, which is the classical barrier to capture without light. Any error in HSE06's gap passes into these energies. Stiff modes rule the phonons' mean energy, so the Huang–Rhys factor is a lower bound. The hole is taken from its band's edge, though by this method it first traps itself in this crystal, by 1.19 eV, which would lower the zero-phonon line by as much. In our tests in GaN, this method's emission peaks were 0.15 to 0.9 eV too low.", "Cl₂ and F₂ are taken as no richer than at 1000 K and 1 bar, and all else is at 0 K. With the Fermi level less than 5.03 eV above the valence-band top, or less than 0.26 eV below the conduction-band bottom, its energy is below zero, so it would form until it had pushed the Fermi level back.", "HSE06 often makes so wide a gap too narrow, by a few tenths of an eV or, in the widest, by over 2 eV, so levels may lie further from one edge or both than is given, and one just inside the true gap may be missed. The edges' error also passes into the formation energies of charged states, and of those with a shallow or localised carrier."]}, "run_times": {"this_property": ["Our DFT code, r²SCAN single point (6 atoms, 72 k-points): 8 s on 4 vCPUs (Intel Xeon).", "Our DFT code, HSE06 single point (6 atoms, 75 k-points): 8 s on 16 vCPUs (Intel Xeon).", "Our DFT code, r²SCAN single point with band energies (6 atoms, 245 k-points, bands at 4 k-points): 9 s on 4 vCPUs (Intel Xeon).", "Our DFT code, r²SCAN DFPT Γ-point phonons, permittivity and Born charges with their ground state (6 atoms, 72 k-points, further k-points of its own for the field's response): 15 s on 4 vCPUs (AMD EPYC).", "pydefect, finite-size charge corrections, 7 runs: 2 to 3 s each on 4 vCPUs (AMD EPYC), summing to 16 s.", "Its runs, timed or not, include those on the perfect crystal, and any on an element, but not those behind its hull of competing phases."]}}